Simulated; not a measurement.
{"formula": "La8SiTe4S3", "space_group": "R-3m", "property": "plasma frequency and Fermi velocity", "method": {"name": "r²SCAN+rVV10", "program": "The DFT code and BoltzTraP2 26.3.1", "known_error": "In our tests on 28 metals, its plasma frequencies missed the measured ones by 13% in the median and were mostly too high, most of all in the magnets Fe and FeSn, at 1.7 and 2.6 times the measured."}, "notes": ["BoltzTraP2 interpolated the bands from 7106 irreducible k-points. The sums over the Fermi surface are at 300 K, without spin–orbit coupling. The plasma frequency is Drude's, unscreened. All electrons are taken to have one mean free path λ, which isn't calculated. Correlations that make electrons heavier are left out."], "structure": {"cell": {"a": 8.665, "c": 22.175}, "sites": [["La", "6c", 0, 0, 0.2622], ["La", "18h", 0.1666, 0.8334, 0.5946], ["Si", "3a", 0, 0, 0], ["Te", "3b", 0, 0, 0.5], ["Te", "9d", 0.5, 0, 0.5], ["S", "9e", 0.5, 0, 0]], "relaxed_in": "r²SCAN+rVV10", "starting_structure": "a calculated one from the Alexandria database"}, "values": {"plasma_frequency_eV": 2.7, "rms_fermi_velocity_1e5_m_per_s": 4.28, "resistivity_times_mean_free_path_1e-16_ohm_m2": 30.9, "lowest_plasma_frequency_eV": 1.96, "highest_plasma_frequency_eV": 3.0, "resistivity_times_mean_free_path_along_best_axis_1e-16_ohm_m2": 25.7, "resistivity_times_mean_free_path_along_worst_axis_1e-16_ohm_m2": 51.8}, "ground_state": {"method": "r²SCAN+rVV10", "program": "dft", "energy_above_hull_meV_per_atom": 13, "magnetic_order": "none"}, "notes_on_the_results": {"notes": ["The plasma frequency is 3.00 eV in the ab plane and 1.96 along c, with a root mean square of 2.70. On their own k-mesh, these sums have 0.46 states per eV and atom at the Fermi level.", "The resistivity times λ is 25.7 × 10⁻¹⁶ Ω m² in the ab plane and 51.8 along c, with a harmonic mean of 30.9."]}, "run_times": {"this_property": ["r²SCAN+rVV10 single point with band energies, 19 runs (16 atoms, 98 k-points): from 12 s (bands at 28 k-points) to 2.6 min (bands at 1,248 k-points) on 16 vCPUs (AMD EPYC), summing to 26 min.", "BoltzTraP2, band interpolation and Boltzmann transport, 6 runs (16 atoms, 6 bands): from 3 s (28 irreducible k-points) to 61 s (2,496 irreducible k-points) on 4 vCPUs (AMD EPYC), summing to 84 s.", "BoltzTraP2, band interpolation and Boltzmann transport (16 atoms, 6 bands, 7,106 irreducible k-points): 4.4 min on 32 vCPUs (AMD EPYC).", "Together these used 9.4 vCPU-hours."]}}